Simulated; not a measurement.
{"series": "Loss of a proton from Ca(II) with 1 × oxalate, at a net charge of q", "what_changes": "the net charge q, by protons", "about": "These values are gathered from the members' own records, and the series may have further members that aren't given here. A pair of members is compared in the methods that have both. The methods disagree on it if two put it in opposite orders, each by more than any stated margin, and it's otherwise too close to tell if one is within that margin. Signs are counted likewise. A percentage is null where the mean size is within the margin. Agreement between methods doesn't show that they're right.", "quantities": [{"quantity": "pKa, with 12 outer waters", "methods_and_checks": ["Single points in def2-TZVPD and SMD water, with any CCSD(T) in a local approximation (DLPNO) and near its basis limit, on B3LYP-D4's structures and vibrations of the lowest forms that a learned potential proposed, at 25 °C. Any CCSD(T) has ωB97M-V's outer waters. All methods share their arrangements, which scatter by about 6 kJ/mol a solute, so small differences between members may be chance. Against 183 pKa values of complexes and oxoacids that were measured, or follow from measured constants, ωB97M-V's values with 12 outer waters were 1.6 powers of ten off on average (26% of their mean size), with a mean error of −0.3. The other methods' average misses were: PBE0-D3(BJ) 2.2, r²SCAN-D4 2.6, CCSD(T) 2.1 (on 81). Between like-charged cases that differ only in the ion or the ligand, the 1548 changes were off by 55% of their measured mean size, and 90% of the 1221 of a power of ten or more had the right sign. Within one oxidation state, the 563 changes were off by 80% of their measured mean size, and 85% of the 362 of a power of ten or more had the right sign. The check of ωB97M-V, whose marks were 2 powers of ten, 50% and 85%, was missed. "], "members": [{"member": "q = +1", "note": "[Ca(C₂HO₄)(H₂O)₆]⁺ ⇌ [Ca(C₂O₄)(H₂O)₆] + H⁺.", "ωB97M-V": 2.3, "PBE0-D3(BJ)": 2.0, "r²SCAN-D4": 1.7}, {"member": "q = 0", "note": "[Ca(C₂O₄)(H₂O)₆] ⇌ [Ca(C₂O₄)(OH)(H₂O)₅]⁻ + H⁺.", "ωB97M-V": 15.2, "PBE0-D3(BJ)": 12.2, "r²SCAN-D4": 12.2}], "agreement": {"margin": 0.5, "all methods": {"on_each_member's_sign": {"agree": 2, "disagree": 0}, "on_each_pair's_order": {"agree": 1, "disagree": 0}}, "PBE0-D3(BJ) against ωB97M-V": {"on_each_member's_sign": {"agree": 2, "disagree": 0}, "on_each_pair's_order": {"agree": 1, "disagree": 0}, "mean_difference": -1.65, "mean_absolute_difference_as_percent_of_the_mean_size": 18.9, "mean_absolute_difference_in_changes_between_members_as_percent_of_their_mean_size": 20.9}, "r²SCAN-D4 against ωB97M-V": {"on_each_member's_sign": {"agree": 2, "disagree": 0}, "on_each_pair's_order": {"agree": 1, "disagree": 0}, "mean_difference": -1.8, "mean_absolute_difference_as_percent_of_the_mean_size": 20.6, "mean_absolute_difference_in_changes_between_members_as_percent_of_their_mean_size": 18.6}}}, {"quantity": "pKa, with no outer waters", "methods_and_checks": ["Single points in def2-TZVPD and SMD water, with any CCSD(T) in a local approximation (DLPNO) and near its basis limit, on B3LYP-D4's structures and vibrations of the lowest forms that a learned potential proposed, at 25 °C. Each species' form was chosen by ωB97M-V, allowing for outer waters, and so needn't be its lowest without them, or in another method. Against 184 pKa values of complexes and oxoacids that were measured, or follow from measured constants, ωB97M-V's values with no outer waters were 3.7 powers of ten off on average (61% of their mean size), with a mean error of −1.6. The other methods' average misses were: PBE0-D3(BJ) 3.7, r²SCAN-D4 3.6, LC-ωPBE-D3(BJ) 3.8, CCSD(T) 4.3 (on 98). Between like-charged cases that differ only in the ion or the ligand, the 1583 changes were off by 91% of their measured mean size, and 87% of the 1256 of a power of ten or more had the right sign. Within one oxidation state, the 564 changes were off by 118% of their measured mean size, and 85% of the 363 of a power of ten or more had the right sign. The check of ωB97M-V, whose marks were 2 powers of ten, 50% and 85%, was missed. "], "members": [{"member": "q = +1", "note": "[Ca(C₂HO₄)(H₂O)₆]⁺ ⇌ [Ca(C₂O₄)(H₂O)₆] + H⁺.", "ωB97M-V": 2.2, "PBE0-D3(BJ)": 4.9, "r²SCAN-D4": 3.9, "LC-ωPBE-D3(BJ)": 4.9}, {"member": "q = 0", "note": "[Ca(C₂O₄)(H₂O)₆] + H₂O ⇌ [Ca(C₂O₄)(OH)(H₂O)₆]⁻ + H⁺.", "ωB97M-V": 19.7, "PBE0-D3(BJ)": 20.4, "r²SCAN-D4": 18.4, "LC-ωPBE-D3(BJ)": 22.5}], "agreement": {"margin": 0.5, "all methods": {"on_each_member's_sign": {"agree": 2, "disagree": 0}, "on_each_pair's_order": {"agree": 1, "disagree": 0}}, "PBE0-D3(BJ) against ωB97M-V": {"on_each_member's_sign": {"agree": 2, "disagree": 0}, "on_each_pair's_order": {"agree": 1, "disagree": 0}, "mean_difference": 1.7, "mean_absolute_difference_as_percent_of_the_mean_size": 15.5, "mean_absolute_difference_in_changes_between_members_as_percent_of_their_mean_size": 11.4}, "r²SCAN-D4 against ωB97M-V": {"on_each_member's_sign": {"agree": 2, "disagree": 0}, "on_each_pair's_order": {"agree": 1, "disagree": 0}, "mean_difference": 0.2, "mean_absolute_difference_as_percent_of_the_mean_size": 13.7, "mean_absolute_difference_in_changes_between_members_as_percent_of_their_mean_size": 17.1}, "LC-ωPBE-D3(BJ) against ωB97M-V": {"on_each_member's_sign": {"agree": 2, "disagree": 0}, "on_each_pair's_order": {"agree": 1, "disagree": 0}, "mean_difference": 2.75, "mean_absolute_difference_as_percent_of_the_mean_size": 25.1, "mean_absolute_difference_in_changes_between_members_as_percent_of_their_mean_size": 0.6}}}]}